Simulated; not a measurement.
{"formula": "ScPd", "space_group": "Pm-3m", "property": "a structure, formation energy and energy above competing phases from up to four learned potentials", "method": {"name": "a look by learned potentials, starting from the crystal as relaxed in r²SCAN", "program": "UPET 0.3.1; MACE 0.3.16; ASE 3.30", "run_in": "the learned potential PET-MAD", "as_run": ["Learned potentials relaxed the crystal again, with its symmetry kept, so the structure and all values here come from their relaxations and not from DFT's. They give no moments and no gap. This is PET-MAD's structure."], "in_general": "Up to four learned potentials, and not DFT, relax the crystal, its elements and its likeliest competing phases: PET-MAD 1.6 and PET-OMATPES, which learned r²SCAN, and PET-OMat and MACE-MPA-0, which learned PBE. The first that suits it gives the values. None has dispersion or tells magnetic orders apart. For nine in ten dense, nonmagnetic crystals, volume was within 1% of r²SCAN's, and energy above competing phases within 25 meV per atom. ASE relaxes each structure, and our own scripts compare their energies. A gas is taken as a solid, with a fixed correction to r²SCAN's gas in the potentials that learned that functional."}, "notes": ["potential | learned from | space group | volume (Å³ per atom) | formation energy (eV per atom) | height above the lowest mixture (meV per atom) | height above the formula's lowest other listed structure (meV per atom)", "Fixed settings of the potentials' relaxations of a crystal and its competing phases, unless a run says otherwise: BFGS moves the atoms and the cell together, in steps of up to 0.15 Å, until the forces are under 0.003 eV/Å or ten energies in a row lie within 0.04 meV per atom. It stops after 300 steps, or fewer in a cell of over 20 atoms, and has then settled only if its energy moved by under 2 meV per atom in the last fifth of those steps."], "values": {"volume_in_a_learned_potential_at_its_own_relaxed_structure_in_Å³_per_atom": 17.87, "formation_energy_in_a_learned_potential_at_its_own_relaxed_structures_in_eV_per_atom": -0.93, "energy_above_competing_phases_in_a_learned_potential_at_its_own_relaxed_structures_in_meV_per_atom": -64}, "structure": {"cell": {"a": 3.294}, "sites": [["Sc", "1a", 0, 0, 0], ["Pd", "1b", 0.5, 0.5, 0.5]], "relaxed_in": "r²SCAN", "starting_structure": "a measured one from the Crystallography Open Database"}, "notes_on_the_results": {"notes": ["Learned potentials relaxed the crystal again, with its symmetry kept, so the structure and all values here come from their relaxations and not from DFT's. They give no moments and no gap. This is PET-MAD's structure.", "Relaxed ScPd: space group Pm-3m, 2 atoms in the primitive cell, 17.87 Å³ per atom, 7.03 g/cm³", "{\"group\": \"Pm-3m\", \"cell\": {\"a\": 3.294}, \"sites\": [[\"Sc\", \"1a\", 0, 0, 0], [\"Pd\", \"1b\", 0.5, 0.5, 0.5]]}", "Neighbours: Sc has 8 Pd at 2.85 Å and 6 Sc at 3.29 Å. Pd has 8 Sc at 2.85 Å and 6 Pd at 3.29 Å.", "PET-MAD | r²SCAN | Pm-3m | 17.87 | −0.930 | −64 | −37", "PET-OMATPES | r²SCAN | Pm-3m | 17.98 | −0.923 | −73 | −40", "PET-OMat | PBE | Pm-3m | 18.24 | −0.893 | −68 | −37", "MACE-MPA-0 | PBE | Pm-3m | 18.19 | −0.900 | −70 | −46", "Each potential's energies are on its own scale. It relaxed the elements too, and the listed phases that were likeliest to compete: 5 compounds of other formulas and one other structure of this formula. In PET-MAD the energy above these competing phases is −64 meV per atom, which is the height above the mixture.", "In PET-MAD, the lowest mixture is 70% Sc₃Pd₄ (structure by analogy, space group R-3) and 30% Sc₂Pd (structure by analogy, space group Pnma), by atoms. In PET-OMATPES and PET-OMat, it is 61% Sc₆Pd₅ (from Alexandria, space group Cmmm) and 39% Sc₃Pd₄ (structure by analogy, space group R-3), by atoms. In MACE-MPA-0, it is 70% Sc₃Pd₄ (structure by analogy, space group R-3) and 30% Sc₂Pd (from the Materials Project, space group Fd-3m), by atoms. In each potential, the formula's lowest other listed structure is ScPd (structure by analogy, space group Cmcm).", "Relaxing the crystal took 0 steps in PET-MAD, 2 steps in PET-OMATPES, 2 steps in PET-OMat and 2 steps in MACE-MPA-0."]}, "run_times": {"this_calculation": ["The learned potentials MACE-MPA-0, PET-MAD, PET-OMat and PET-OMATPES, relaxation in each, 10 runs: from 20 s (2 atoms) to 31 s (12 atoms) on 4 vCPUs (AMD EPYC), summing to 4.5 min."]}}